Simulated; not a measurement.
{"formula": "SmNbO4", "space_group": "I4_1/a", "property": "relaxed structure and ground state", "method": {"name": "revPBE", "program": "our DFT code", "in_general": "The crystal is relaxed with density functional theory in our DFT code, a plane-wave PAW code, using revPBE, a GGA functional, with spin. DFT starts from a learned potential's guess (PET-MAD or PET-OMat) where that lies near the starting structure, and from the starting structure too where the guess goes far. A few collinear magnetic orders are tried wherever a moment survives, and the relaxation keeps the starting symmetry unless such an order lowers it. All this is at 0 K, for perfectly ordered crystals, without zero-point energy, spin–orbit coupling, a Hubbard U or long-range dispersion forces.", "caveats": ["Holding 4f in the core can leave false steps in formation energy against La and Lu, which keep it in the valence. We haven't measured them in revPBE. A frozen 4f shell overstates the lanthanides' contraction. In our r²SCAN tests against measured cells, insulators' volumes were typically 2% too large with Pr or Nd and 1 to 2% too small with Dy to Tm, against 0.5% too large with Y, La or Lu.", "Our PAW files hold the 4f electrons of Sm in the core, as those of a trivalent ion, so its 4f moments and levels are left out unless a method treats that shell by name."]}, "notes": ["Sm is calculated as trivalent, with its 4f electrons held in the core, so their moment and levels are left out. Its PAW file is pslibrary's, regenerated by Quantum ESPRESSO 7.5's atomic code with an added f projector that was set by agreement with VASP.", "Holding 4f in the core can leave false steps in formation energy against La and Lu, which keep it in the valence. We haven't measured them in revPBE. A frozen 4f shell overstates the lanthanides' contraction. In our r²SCAN tests against measured cells, insulators' volumes were typically 2% too large with Pr or Nd and 1 to 2% too small with Dy to Tm, against 0.5% too large with Y, La or Lu."], "values": {"volume_Å3_per_atom": 13.7, "density_g_per_cm3": 6.21, "formation_energy_eV_per_atom": -2.984, "band_gap_eV": 4.0, "least_direct_gap_eV": 4.08, "magnetic_order_without_4f_moments": "none"}, "structure": {"origin_choice": 2, "cell": {"a": 5.349, "c": 11.497}, "sites": [["Sm", "4a", 0, 0.25, 0.125], ["Nb", "4b", 0, 0.25, 0.625], ["O", "16f", 0.1639, 0.0008, 0.2893]], "relaxed_in": "revPBE", "starting_structure": "a calculated one from the Materials Project", "before_relaxation": {"space_group": "C2/c", "cell": {"a": 7.21, "b": 11.226, "c": 5.167, "beta": 131.41}, "sites": [["Sm", "4e", 0, 0.1289, 0.25], ["Nb", "4e", 0, 0.606, 0.25], ["O", "8f", 0.1562, 0.2908, 0.6606], ["O", "8f", 0.2443, 0.4679, 0.1991]]}}, "notes_on_the_results": {"notes": ["Relaxed SmNbO₄: space group I4_1/a, 12 atoms in the primitive cell, 13.70 Å³ per atom, 6.21 g/cm³", "The crystal began in space group C2/c with 12 atoms in the primitive cell, and ended within 0.03 Å of this higher symmetry.", "Neighbours: Sm has 8 O (4 at 2.45 and 4 at 2.47 Å) [SmO₈ triangular dodecahedron]. Nb has 4 O at 1.88 Å [NbO₄ tetrahedron, angles 106 to 117°]. O has 1 Nb at 1.88 Å and 2 Sm at 2.45 and 2.47 Å. The shortest Sm–Nb distance is 3.78 Å, Sm–Sm 3.93 Å and Nb–Nb 3.93 Å.", "Formation energy: −2.984 eV per atom, from rhombohedral Sm (space group R-3m), bcc Nb (space group Im-3m) and O₂ molecules.", "Magnetism: no moments survive from a start with parallel spins. Sm's 4f moment is left out, since its 4f electrons are held in the core.", "Band gap (revPBE): 4.00 eV, indirect, from the zone-boundary point k = (0, 0, 1) to a point near k = (0.54, 0.42, 0.11). The least direct gap is 4.08 eV, at a point near k = (0, 0, 0.93). Here k is in the reciprocal axes of the conventional cell."]}, "run_times": {"this_calculation": ["The learned potential PET-OMat, first guess at the structure, which DFT may not use (12 atoms): 9 s on 4 vCPUs (AMD EPYC).", "Our DFT code, revPBE single point (12 atoms, 60 k-points, spin-polarised): 7 s on 4 vCPUs (AMD EPYC).", "Our DFT code, revPBE relaxation, 2 runs (12 atoms, 60 k-points): 21 s (9 steps) and 24 s (11 steps) on 4 vCPUs (AMD EPYC).", "Our DFT code, revPBE relaxation (12 atoms, 245 k-points, 2 steps): 5 s on 16 vCPUs (AMD EPYC).", "Our DFT code, revPBE single point with band energies, 3 runs (12 atoms, 60 k-points): from 4 s (bands at 46 k-points) to 7 s (bands at 125 k-points) on 4 vCPUs (AMD EPYC), summing to 16 s.", "Together these used 6.5 vCPU-minutes."]}}